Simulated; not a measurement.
{"formula": "YSb", "space_group": "Fm-3m", "property": "relaxed structure and ground state", "method": {"name": "LDA", "program": "dft", "in_general": "The crystal is relaxed with density functional theory in a plane-wave PAW code, using LDA, the local density approximation, with spin. DFT starts from a learned potential's guess (PET-MAD or PET-OMat) where that lies near the starting structure, and from the starting structure too where the guess goes far. A few collinear magnetic orders are tried wherever a moment survives, and the relaxation keeps the starting symmetry unless such an order lowers it. All this is at 0 K, for perfectly ordered crystals, without zero-point energy, spin–orbit coupling, a Hubbard U or long-range dispersion forces.", "caveats": ["Its PAW files were made for PBE, and in tests two programs' LDA formation energies typically differed by 0.01 eV per atom, and by 0.02 in oxides."]}, "structure": {"cell": {"a": 6.06}, "sites": [["Y", "4a", 0, 0, 0], ["Sb", "4b", 0.5, 0.5, 0.5]], "relaxed_in": "LDA", "starting_structure": "a measured one from the Crystallography Open Database", "before_relaxation": {"space_group": "Fm-3m", "cell": {"a": 6.164}, "sites": [["Y", "4a", 0, 0, 0], ["Sb", "4b", 0.5, 0.5, 0.5]]}}, "values": {"volume_Å3_per_atom": 27.82, "density_g_per_cm3": 6.29, "formation_energy_eV_per_atom": -1.245, "band_gap_eV": 0.0, "magnetic_order": "none"}, "measured": ["Measured at an unlisted temperature: a = 6.164 Å (Schmidt and McMasters, Journal of the Less-Common Metals 21, 415, 1970; COD 1539216). The relaxed volume is 5.0% smaller."], "notes_on_the_results": {"notes": ["Relaxed YSb: space group Fm-3m, 2 atoms in the primitive cell, 27.82 Å³ per atom, 6.29 g/cm³", "Neighbours: Y has 6 Sb at 3.03 Å [octahedron]. Sb has 6 Y at 3.03 Å [octahedron].", "Formation energy: −1.245 eV per atom, from hcp Y (space group P6_3/mmc) and rhombohedral Sb (space group R-3m).", "Magnetism: no moments. No lower state came from starting with parallel spins.", "Band gap (LDA): none, so it is a metal. Its electrons could fill whole bands, but these overlap the next by at least 1.42 eV. The density of states at the Fermi level, averaged over about 0.1 eV, is 0.15 per eV per atom."]}, "run_times": {"this_calculation": ["LDA single point, 4 runs (2 atoms): from 1 s (6×6×6 k-mesh, spin-polarised) to 3 s (1,024 k-points, spin-polarised, light settings) on 4 vCPUs, summing to 7 s.", "LDA relaxation, 2 runs (2 atoms): 7 s (12×12×12 k-mesh, 5 steps) and 11 s (16×16×16 k-mesh, 4 steps) on 4 vCPUs (Intel Xeon).", "LDA single point with band energies (2 atoms, 9×9×9 k-mesh, bands at 132 k-points): 2 s on 4 vCPUs (AMD EPYC).", "Together these used 1.8 vCPU-minutes."]}}